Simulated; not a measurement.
{"formula": "Cu2ScGaO4", "space_group": "P-3m1", "property": "point defect", "of": {"defect": "Sc on Ga's site"}, "method": {"name": "HSE06 supercell at one k-point, with the atoms held where r²SCAN left them after a search in PBEsol, and corrected for its size", "program": "VASP 6.6.1, with our DFT code for the band gap and the permittivities, and pydefect 0.10.1 for the correction"}, "notes": ["Charges from +2 to −2 were calculated, in a supercell of 96 atoms whose images lie 10.7 Å apart. There, at one mean-value k-point, away from Γ, VASP relaxed 15 defect structures with PBEsol, and then, with r²SCAN, the best at each charge that the defect held. A relaxation stops, often at its first step in the second functional, once it is predicted to gain under 4 meV more in the first or 8 meV in the second, and that gain is counted. One that runs out of steps may have up to 50 meV left. The size correction (after Kumagai and Oba) uses a static permittivity of 7.4 to 13.1 by axis.", "VASP then ran HSE06 on one of the defect's structures and on the perfect cell, with the atoms held. Those are the states that were stable in r²SCAN or might become so, with any other spin that lay lowest in PBEsol but that neither of the two could hold, and the hybrid hasn't tested any other charge. The valence-band top is the perfect cell's highest level, moved by r²SCAN's step from its k-point to the true top, and the gap of 2.5 eV is HSE06's by our DFT code.", "Where Sc has a partly filled d or f shell, its levels are less sure, since its structures and spins come from semilocal functionals, and a hybrid too can misplace such a shell.", "An electron that might trap itself beside it wasn't sought. Only the nearest neighbours are listed, so longer bonds may be left out.", "The remaining notes are on the crystal's structure and ground state.", "r²SCAN binds monovalent Cu in oxides too weakly against divalent Cu and the metal, by about 0.1 eV for each Cu atom in our test against measurement. So it makes Cu₂O unstable against CuO and Cu, though the real one is stable.", "r²SCAN puts Cu's and Ag's filled d levels too high, so such a compound's gap is typically 0.8 to 1.5 eV too narrow, and can close."], "caution": "Some of these results are doubtful; see the notes after them.", "values": {"host_band_gap_eV": 2.52, "stable_charges": [0], "transition_levels": []}, "structure": {"cell": {"a": 3.092, "c": 11.411}, "sites": [["Cu", "2d", "1/3", "2/3", 0.2538], ["Sc", "1a", 0, 0, 0], ["Ga", "1b", 0, 0, 0.5], ["O", "2d", "1/3", "2/3", 0.0937], ["O", "2d", "1/3", "2/3", 0.4154]], "relaxed_in": "r²SCAN", "starting_structure": "a calculated one from the Open Quantum Materials Database"}, "ground_state": {"method": "r²SCAN", "program": "our DFT code", "energy_above_hull_meV_per_atom": 38, "magnetic_order": "none"}, "notes_on_the_results": {"notes": ["The defect is neutral at every Fermi level, with no level found in the gap. No positive state was found to be stable in the gap. No negative state was found to be stable in the gap.", "Counting from the valence-band top, the study from r²SCAN's energies, in the same gap, has no level in the gap.", "At a charge of 0, it has 6 O at 2.13 Å, where Ga had 6 O at 2.03 Å.", "HSE06 often makes so wide a gap too narrow, by a few tenths of an eV or, in the widest, by over 2 eV, so levels may lie further from one edge or both than is given, and one just inside the true gap may be missed."], "on_the_method": {"known_error": "This sort of defect wasn't checked systematically, but donors' levels deeper than 0.1 eV were 0.3 eV from measured ones on average, and anion vacancies' 0.5 eV."}}, "run_times": {"this_property": ["Our DFT code, r²SCAN single point (8 atoms, 144 k-points): 5 s on 4 vCPUs (AMD EPYC).", "Our DFT code, HSE06 single point with band energies (8 atoms, 225 k-points, bands at 3 k-points): 69 s on 16 vCPUs (AMD EPYC).", "Our DFT code, r²SCAN single point with band energies (8 atoms, 225 k-points, bands at 4 k-points): 9 s on 4 vCPUs (AMD EPYC).", "Our DFT code, r²SCAN DFPT Γ-point phonons, permittivity and Born charges with their ground state (8 atoms, 225 k-points, further k-points of its own for the field's response): 17 s on 16 vCPUs (AMD EPYC).", "pydefect, finite-size charge corrections, 13 runs: 2 to 3 s each on 4 vCPUs, summing to 32 s.", "Its runs, timed or not, include those on the perfect crystal, and the semilocal search for the defect's structures."]}}